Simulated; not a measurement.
{"formula": "LiSr2B5O10", "space_group": "P2_1/m", "property": "relaxed structure and formation energy", "method": {"name": "r²SCAN", "program": "dft", "known_error": "On oxides and halides in our tests, it missed measured formation enthalpies by 0.07 eV per atom and volumes by 1% on average. Its competing phases and elements may have used any of our builds. Put on one zero, their energies agreed within 0.13 meV per atom in nine of ten, but about one magnetic run in fifty ended in another state."}, "notes": ["A learned potential took the relaxation's first steps, and DFT finished it. No distortion of lower symmetry was looked for, except any that an order of spins or orbitals brings, so the crystal may be unstable against one.", "The hull is built from a list of measured and predicted phases of these elements, in the same method. Most of those were relaxed by a learned potential and then loosely by DFT, which in a few left the potential's cell as it was.", "A label such as B1 counts that element's sites, in the structure's order.", "The formation energy is relative to bcc Li, fcc Sr (ferromagnetic in r²SCAN, unlike the real metal; the moments lower that metal by about 8 meV per Sr atom), α-rhombohedral B and O₂ molecules.", "Our list of phases has no other structure of this formula, so none was compared.", "The gap in r²SCAN is typically 20 to 30% too narrow, by our tests."], "values": {"formation_energy_eV_per_atom": -2.84, "energy_above_hull_meV_per_atom": 3, "cohesive_energy_eV_per_atom": 6.43, "band_gap_eV": 5.85, "gap_is_direct": false, "least_direct_gap_eV": 6.04, "density_g_per_cm3": 3.42, "volume_Å3_per_atom": 10.69, "magnetic_order": "none", "dimensions_of_bonding": 3, "is_polar": false, "nearest_neighbours_Å": {"B–O": 1.33, "Li–O": 1.88, "Sr–O": 2.53}, "neighbours": {"Li": "4 O (1 at 1.88, 2 at 1.89 and 1 at 1.92 Å) [LiO₄ tetrahedron, angles 103 to 129°]", "Sr": "8 O at 2.53 to 2.84 Å [1 more O at 3.30 Å]", "B1 and B2": "3 O at 1.33 to 1.41 Å", "B3": "4 O (1 at 1.46 and 3 at 1.48 Å)", "O1": "1 B at 1.34 Å, 1 Li at 1.88 Å and 2 Sr at 2.70 Å", "O2": "2 B at 1.46 Å (118° apart) and 1 Li at 1.92 Å", "O3": "1 B at 1.33 Å and 3 Sr (1 at 2.53, 1 at 2.55 and 1 at 2.56 Å)", "O4": "2 B at 1.38 and 1.48 Å (126° apart), 1 Li at 1.89 Å and 1 Sr at 2.84 Å", "O5": "2 B at 1.41 and 1.48 Å (117° apart) and 2 Sr at 2.73 and 2.74 Å", "O6": "2 B at 1.40 and 1.48 Å (117° apart) and 1 Sr at 2.80 Å"}, "shortest_distances_of_other_pairs_Å": {"Sr–B": 3.04, "Li–Sr": 3.44, "Sr–Sr": 3.89}, "lowest_mixture_of_other_formulas": [{"formula": "SrB2O4", "space_group": "P2_1/c", "share_of_atoms": 0.778, "formation_energy_eV_per_atom": -2.923, "structure_is_by_analogy": true}, {"formula": "LiBO2", "space_group": "I-42d", "share_of_atoms": 0.222, "formation_energy_eV_per_atom": -2.562, "structure_is_from": "the Materials Project"}], "energy_above_that_mixture_meV_per_atom": 3}, "structure": {"cell": {"a": 4.376, "b": 14.191, "c": 6.366, "beta": 103.09}, "sites": [["Li", "2e", 0.0039, 0.25, 0.462], ["Sr", "4f", 0.3336, 0.0823, 0.192], ["B", "2e", 0.7961, 0.25, 0.0016], ["B", "4f", 0.0513, 0.0758, 0.6746], ["B", "4f", 0.4376, 0.6616, 0.3273], ["O", "2e", 0.0385, 0.25, 0.173], ["O", "2e", 0.634, 0.25, 0.5762], ["O", "4f", 0.1734, 0.0092, 0.8164], ["O", "4f", 0.2235, 0.1429, 0.5944], ["O", "4f", 0.2754, 0.5818, 0.4046], ["O", "4f", 0.3377, 0.666, 0.0897]], "relaxed_in": "r²SCAN", "before_relaxation": {"source": "a guess, made by putting other elements into another crystal's structure, and relaxing or resizing it with learned potentials", "space_group": "P2_1/m", "cell": {"a": 4.37, "b": 14.187, "c": 6.383, "beta": 103.47}, "sites": [["Li", "2e", 0.0015, 0.25, 0.4612], ["Sr", "4f", 0.3329, 0.0827, 0.1911], ["B", "2e", 0.7959, 0.25, 0.002], ["B", "4f", 0.0492, 0.0756, 0.6746], ["B", "4f", 0.4402, 0.6615, 0.3278], ["O", "2e", 0.0391, 0.25, 0.174], ["O", "2e", 0.6303, 0.25, 0.5754], ["O", "4f", 0.1741, 0.009, 0.8161], ["O", "4f", 0.2201, 0.1427, 0.594], ["O", "4f", 0.2784, 0.5815, 0.404], ["O", "4f", 0.3374, 0.666, 0.0899]]}}, "notes_on_the_results": {"notes": ["Through its 4 O, Li shares edges with 2 Sr, and corners with 7 B. Through its 8 O, Sr shares edges with 1 Li, 3 Sr and 2 B, and corners with 3 Sr and 8 B. Through its 3 O, B1 shares corners with 1 Li, 4 Sr and 2 B (B–O–B 117°). Through its 3 O, B2 shares an edge with 1 Sr, and corners with 1 Li, 4 Sr and 2 B (B–O–B 117 to 126°). Through its 4 O, B3 shares an edge with 1 Sr, and corners with 2 Li, 2 Sr and 4 B (B–O–B 117 to 126°).", "The SrB₂O₄ in the mixture lies 7 meV per atom below a measured form, which is in space group Pbcn (COD 2004652).", "The relaxed crystal is itself among the listed phases, one built by analogy with a form of LiBa₂B₅O₁₀.", "No moments survive from a start with parallel spins.", "The band gap is indirect, from the zone-boundary point k = (0, 0, 0.5) to Γ. The least direct gap lies at Γ. Here k is in the reciprocal axes of the conventional cell."]}, "run_times": {"relaxation_and_ground_state": ["The learned potential PET-MAD, first guess at the structure, which DFT may not use (36 atoms): 20 s on 4 vCPUs (AMD EPYC).", "r²SCAN single point, 2 runs (36 atoms): 13 s (24 k-points, spin-polarised) and 31 s (108 k-points) on 16 vCPUs (Intel Xeon).", "r²SCAN relaxation (36 atoms, 24 k-points, 7 steps): 18 s on 16 vCPUs (Intel Xeon).", "r²SCAN single point with band energies, 2 runs (36 atoms, 24 k-points): 7 s (bands at 20 k-points) and 24 s (bands at 79 k-points) on 16 vCPUs.", "Together these used 26 vCPU-minutes."]}}